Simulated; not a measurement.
{"formula": "LaCeSi", "space_group": "I4/mmm", "property": "electric field gradients and quadrupole couplings", "method": {"name": "r²SCAN", "program": "dft", "known_error": "In our tests on 74 crystals, none a known magnet or with a U, 83 quadrupole couplings lay typically 10% from the measured ones, but small ones can be far off, and in four salts with nearly degenerate d orbitals Fe's Mössbauer splittings were mostly 1.6 to 3 times too large."}, "notes": ["The gradients are for atoms at rest. Vzz is the tensor's principal value of largest size. A coupling is the size of eQVzz/h, for the isotope's tabulated quadrupole moment Q (Stone, IAEA, INDC(NDS)-0833, 2021).", "Spin–orbit coupling is left out, which can move the gradients at and beside Ce. In our tests it moved some heavy elements' by next to nothing, and Bi's in Bi₂Se₃ by over half.", "The gradients are those of the magnetic state, whose order, uneven filling of the orbitals or slight distortion can give a site a gradient or an asymmetry that the structure's symmetry forbids. Where it makes a site's atoms differ, the largest is given. An NQR line leaves out the hyperfine field of that order, which would split it.", "The remaining notes are on the crystal's structure and ground state.", "r²SCAN leaves the 4f electron of trivalent Ce at the Fermi level, which can make an insulator a metal. A partly filled 4f shell has several states in r²SCAN, and a calculation can end in one that is up to 0.1 eV per atom above the lowest.", "r²SCAN can give a metal moments that are too large, or that the real one lacks, and can choose the wrong order."], "caution": "Some of these results are doubtful; see the notes after them.", "values": {"sites": {"La": {"Vzz_1e21_V_per_m2": 5.64, "asymmetry": 0.0, "Vzz_axis": "along c (towards a neighbouring Si)", "isotope": "139La", "quadrupole_coupling_size_MHz": 28.1, "highest_NQR_line_MHz": 6.02}, "Ce": {"Vzz_1e21_V_per_m2": null}, "Si": {"Vzz_1e21_V_per_m2": -0.18, "asymmetry": 0.0}}}, "structure": {"cell": {"a": 4.412, "c": 17.045}, "sites": [["La", "4e", 0, 0, 0.1803], ["Ce", "4c", 0, 0.5, 0], ["Si", "4e", 0, 0, 0.3707]], "relaxed_in": "r²SCAN", "starting_structure": "a calculated one from the Alexandria database"}, "ground_state": {"method": "r²SCAN", "program": "dft", "energy_above_hull_meV_per_atom": 6, "magnetic_order": "ferromagnetic"}, "notes_on_the_results": {"notes": ["In 10²¹ V/m², Vzz comes out as −25.1 (asymmetry 0.91) at Ce. That isn't given as a value, since the f shell may be partly filled, and this calculation can't be relied on for which of its orbitals are filled.", "At Si, a coarser mesh of k-points may change the gradient by up to a quarter, or by 0.04 × 10²¹ V/m² where it is small.", "Where the asymmetry is near 1, Vzz's sign and axis say little.", "The remaining notes are on the crystal's structure and ground state.", "The crystal lies 6 meV per atom above another structure of this formula, one built by analogy with a form of LaScSi, in space group Imm2."]}, "run_times": {"this_property": ["r²SCAN single point with electric field gradients, 2 runs (6 atoms, spin-polarised): 35 s (1,125 k-points) and 60 s (2,352 k-points) on 16 vCPUs (Intel Xeon)."]}}